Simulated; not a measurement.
{"formula": "ScHfCoCu", "space_group": "F-43m", "property": "Bader charges", "method": {"name": "r²SCAN, with Bader's analysis of the density", "program": "our DFT code", "known_error": "In our tests on over 100 crystals, our DFT code's and VASP's mean charges of an element differed by 0.01 e in the median, and by about 0.3 e at most, in perchlorates, where our DFT code's match a calculation with all the electrons."}, "notes": ["A Bader charge is not an oxidation state: in a salt it's usually smaller, and in an alloy it also counts how the atoms share the space.", "Our own script averages the atoms' charges, and gives any maximum of the density on a bond between two like atoms of a non-metal or metalloid to those atoms.", "Electrons between the atoms, as in an electride, count as an atom's unless the density has a maximum there.", "The values leave out spin–orbit coupling.", "The remaining notes are on the crystal's structure and ground state.", "r²SCAN puts the magnetic metals Cr, Fe and Co too low in energy beside many of their compounds, so one that has been made can seem unstable, most of all where that element is among its competing phases.", "r²SCAN can give a metal moments that are too large, or that the real one lacks, and can choose the wrong order."], "values": {"mean_charges_e": {"Sc": 1.49, "Hf": 1.28, "Co": -1.47, "Cu": -1.29}, "mean_basin_volumes_Å3": {"Sc": 10.7, "Hf": 15.5, "Co": 20.0, "Cu": 18.7}}, "structure": {"cell": {"a": 6.378}, "sites": [["Sc", "4a", 0, 0, 0], ["Hf", "4b", 0.5, 0.5, 0.5], ["Co", "4c", 0.25, 0.25, 0.25], ["Cu", "4d", 0.75, 0.75, 0.75]], "relaxed_in": "r²SCAN", "starting_structure": "a calculated one from the Alexandria database"}, "ground_state": {"method": "r²SCAN", "program": "our DFT code", "energy_above_hull_meV_per_atom": 90, "magnetic_order": "ferromagnetic"}, "run_times": {"this_property": ["Our DFT code, r²SCAN single point with Bader charges (4 atoms, 15×15×15 k-mesh, spin-polarised): 79 s on 4 vCPUs (AMD EPYC)."]}}